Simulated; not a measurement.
{"material": "monolayer PtSe₂ on VTe₂", "family": "contacts to monolayer semiconductors", "design": {"channel": "PtSe2", "contact": "VTe2", "face": null}, "system": "monolayer PtSe₂ on VTe₂", "channel": "PtSe₂", "contact": "VTe₂", "contact_structure": "1T", "contact_face": "(0001)", "method": "One unstrained sheet on a slab of the contact, relaxed in r²SCAN+rVV10 by our DFT code, with 0.1 eV of Gaussian smearing, from a structure that the learned potential PET-MAD had chosen and relaxed. The free sheet's HSE06 band edges, with spin–orbit shifts from r²SCAN in VASP, are placed by the electrostatic potential at the sheet's innermost atoms. The values are the cells' weighted mean.", "check_against_measurements": {"summary": "Against published spectra of 18 monolayers on clean conductors (such as those of Bruix et al.), hole barriers were 0.20 eV off (root mean square, and 0.64 at worst), and the change from one channel to another 0.13 eV off, while three monolayer transistors' electron barriers (Xing et al. and Liu et al.) were 0.16 to 0.63 eV under the calculated ones. The change from one contact to another is much less sure: in those spectra it was 0.23 eV off, no better than predicting no change (0.20), and in devices, mostly of thicker flakes that were calculated as one sheet, it was 0.34 eV off against 0.42, a gain that rests on one laboratory's series, with only 5 of 14 large calculated changes measured at half their size or more. One more measured contact gave no result, as its relaxation didn't settle. A later comparison, with one spectrum each of MoSSe, WSSe, PtTe₂, phosphorene, arsenene and PbI₂ (such as that of Sakano et al.), was worse: their hole barriers were 0.38 eV off (0.73 for phosphorene), and a change of channel 0.41 eV, against 0.73 for predicting none. Beyond those, only the dichalcogenides of Mo and W, PtSe₂, InSe and GaSe were compared. The other properties, the metallic compounds and most of the other contacts weren't.", "properties": {"electron barrier": {"bar": "missed, with an error of 0.23 eV in a change of contact in spectra, against 0.20 for predicting no change, though it met the bar in devices and, over all the spectra, for a change of channel", "least_change_taken_as_resolved": "0.45 eV"}, "hole barrier": {"bar": "missed, with an error of 0.23 eV in a change of contact in spectra, against 0.20 for predicting no change, though it met the bar in devices and, over all the spectra, for a change of channel", "least_change_taken_as_resolved": "0.45 eV"}}, "failed": {"a barrier's change between two contacts, against spectra": "an error in a change of 0.23 eV, against a bar of 0.40 and 0.20 for predicting no change, though it beat that against devices"}}, "limits": "This is an ideal, clean and static contact to an undoped sheet, unlike a metal that is evaporated straight onto one. The free sheet's edges are moved rigidly, which leaves out the contact's screening of the gap and the mixing of their states. Barriers read from transistors can be far lower. Only pure Fe, Co and Ni have spin, and no charge density wave is looked for, though a contact's free top layer can relax into one. The sheet can shift one thin slab's work function by up to about 0.3 eV.", "definitions": "The electron barrier is the sheet's conduction edge less the Fermi level, and the hole barrier the Fermi level less its valence edge. The spacing is between the two facing planes of atoms. The work of separation parts the two without letting either relax.", "free_sheet": {"structure": "1T", "lattice_A": [3.684, 3.684], "ionisation_energy_eV": 5.874, "electron_affinity_eV": 4.133}, "values": {"electron_barrier_eV": 0.817, "hole_barrier_eV": 0.924, "work_function_of_slab_underside_eV": 4.829, "vacuum_level_change_on_adding_sheet_eV": 0.13, "rigid_work_of_separation_J_per_m2": 0.298, "spacing_between_outer_planes_A": 3.41}, "cells": [{"contact_thickness": "2 layers", "contact_strains": [0.0267, 0.0267], "area_A2": 11.76, "weight": 0.337, "values": {"electron_barrier_eV": 0.808, "hole_barrier_eV": 0.933, "work_function_of_slab_underside_eV": 4.928, "vacuum_level_change_on_adding_sheet_eV": 0.036, "rigid_work_of_separation_J_per_m2": 0.345, "spacing_between_outer_planes_A": 3.093}, "largest_force_eV_per_A": 0.038, "structure_from_learned_potential": {"cell_A": [[3.684, 0.0, 0.0], [-1.842, 3.191, 0.0], [0.0, 0.0, 29.721]], "symbols": ["Pt", "Se", "Se", "Te", "V", "Te", "Te", "V", "Te"], "positions_A": [[1.85, 1.153, 21.381], [1.849, 3.281, 22.721], [3.69, 2.216, 20.066], [0.002, 0.03, 17.029], [1.845, 1.086, 15.366], [0.003, 2.152, 13.702], [0.0, 0.0, 10.341], [1.842, 1.064, 8.678], [0.0, 2.127, 7.0]]}, "structure_after_dft": {"cell_A": [[3.684, 0.0, 0.0], [-1.842, 3.191, 0.0], [0.0, 0.0, 29.721]], "symbols": ["Pt", "Se", "Se", "Te", "V", "Te", "Te", "V", "Te"], "positions_A": [[1.847, 1.134, 21.387], [1.846, 3.26, 22.72], [3.689, 2.198, 20.07], [0.003, 0.04, 16.977], [1.845, 1.103, 15.316], [0.003, 2.164, 13.652], [0.0, 0.0, 10.381], [1.842, 1.064, 8.728], [0.0, 2.127, 7.046]]}}, {"contact_thickness": "2 layers", "contact_strains": [-0.0136, -0.0136], "area_A2": 141.08, "weight": 0.663, "values": {"electron_barrier_eV": 0.822, "hole_barrier_eV": 0.92, "work_function_of_slab_underside_eV": 4.779, "vacuum_level_change_on_adding_sheet_eV": 0.178, "rigid_work_of_separation_J_per_m2": 0.273, "spacing_between_outer_planes_A": 3.572}, "largest_force_eV_per_A": 0.017, "structure_from_learned_potential": {"cell_A": [[0.0, 12.763, 0.0], [-11.053, -6.382, 0.0], [0.0, 0.0, 30.717]], "symbols": ["Pt", "Se", "Se", "Pt", "Se", "Se", "Pt", "Se", "Se", "Pt", "Se", "Se", "Pt", "Se", "Se", "Pt", "Se", "Se", "Pt", "Se", "Se", "Pt", "Se", "Se", "Pt", "Se", "Se", "Pt", "Se", "Se", "Pt", "Se", "Se", "Pt", "Se", "Se", "Te", "Te", "Te", "Te", "Te", "Te", "Te", "Te", "Te", "Te", "Te", "Te", "Te", "V", "V", "V", "V", "V", "V", "V", "V", "V", "V", "V", "V", "V", "Te", "Te", "Te", "Te", "Te", "Te", "Te", "Te", "Te", "Te", "Te", "Te", "Te", "Te", "Te", "Te", "Te", "Te", "Te", "Te", "Te", "Te", "Te", "Te", "Te", "Te", "V", "V", "V", "V", "V", "V", "V", "V", "V", "V", "V", "V", "V", "Te", "Te", "Te", "Te", "Te", "Te", "Te", "Te", "Te", "Te", "Te", "Te", "Te"], "positions_A": [[-10.609, -3.668, 22.373], [-10.617, -1.536, 23.706], [-8.782, -2.598, 21.026], [-6.923, -3.678, 22.324], [-6.93, -1.565, 23.684], [-5.069, -2.616, 21.007], [-8.772, -0.486, 22.362], [-8.766, 1.634, 23.71], [-6.926, 0.564, 21.037], [-10.598, 2.705, 22.367], [-10.583, 4.832, 23.706], [-8.758, 3.762, 21.033], [-5.081, -0.5, 22.359], [-5.092, 1.62, 23.709], [-3.228, 0.568, 21.067], [-6.924, 2.691, 22.366], [-6.916, 4.828, 23.685], [-5.088, 3.741, 21.041], [-8.754, 5.896, 22.35], [-8.752, 8.028, 23.681], [-6.926, 6.957, 20.999], [-1.383, -0.488, 22.381], [-1.391, 1.643, 23.717], [0.45, 0.593, 21.054], [-3.244, 2.698, 22.386], [-3.253, 4.842, 23.696], [-1.415, 3.77, 21.062], [-5.083, 5.891, 22.334], [-5.082, 8.023, 23.658], [-3.24, 6.952, 21.012], [-1.404, 5.903, 22.362], [-1.398, 8.032, 23.694], [0.44, 6.965, 21.036], [-3.231, 9.085, 22.336], [-3.235, 11.198, 23.692], [-1.37, 10.157, 21.039], [-0.009, -0.006, 17.497], [-0.831, 3.434, 17.494], [-3.398, 1.002, 17.486], [-5.954, -1.452, 17.53], [-8.499, -3.934, 17.528], [-1.682, 6.876, 17.53], [-4.23, 4.432, 17.515], [-6.796, 1.983, 17.527], [-9.341, -0.487, 17.533], [-2.559, 10.321, 17.519], [-5.095, 7.862, 17.544], [-7.652, 5.398, 17.536], [-10.206, 2.947, 17.533], [-1.408, 1.474, 15.77], [-2.253, 4.922, 15.791], [-4.823, 2.471, 15.786], [-7.368, 0.01, 15.802], [-9.896, -2.45, 15.794], [-3.113, 8.341, 15.811], [-5.666, 5.899, 15.813], [-8.22, 3.437, 15.804], [-10.756, 0.982, 15.802], [-3.974, -0.983, 15.791], [-6.51, -3.434, 15.816], [-9.057, 6.865, 15.8], [-0.565, 10.784, 15.791], [-1.982, -0.496, 14.07], [-2.828, 2.959, 14.068], [-5.385, 0.499, 14.075], [-7.918, -1.96, 14.082], [-10.466, -4.416, 14.072], [-3.681, 6.391, 14.084], [-6.235, 3.943, 14.08], [-8.779, 1.479, 14.079], [-0.267, 5.406, 14.077], [-4.532, 9.815, 14.085], [-7.073, 7.369, 14.087], [-9.629, 4.909, 14.078], [-1.131, 8.831, 14.08], [0.0, 0.0, 10.448], [-0.85, 3.436, 10.448], [-3.401, 0.982, 10.448], [-5.952, -1.473, 10.448], [-8.503, -3.927, 10.448], [-1.7, 6.872, 10.448], [-4.251, 4.418, 10.448], [-6.802, 1.964, 10.448], [-9.353, -0.491, 10.448], [-2.551, 10.309, 10.448], [-5.102, 7.854, 10.448], [-7.652, 5.4, 10.448], [-10.203, 2.945, 10.448], [-1.417, 1.473, 8.726], [-2.267, 4.909, 8.726], [-4.818, 2.454, 8.726], [-7.369, 0.0, 8.726], [-9.92, -2.454, 8.726], [-3.118, 8.345, 8.726], [-5.668, 5.891, 8.726], [-8.219, 3.436, 8.726], [-10.77, 0.982, 8.726], [-3.968, -0.982, 8.726], [-6.519, -3.436, 8.726], [-9.069, 6.872, 8.726], [-0.567, 10.8, 8.726], [-1.984, -0.491, 7.0], [-2.834, 2.945, 7.0], [-5.385, 0.491, 7.0], [-7.936, -1.964, 7.0], [-10.486, -4.418, 7.0], [-3.684, 6.382, 7.0], [-6.235, 3.927, 7.0], [-8.786, 1.473, 7.0], [-0.283, 5.4, 7.0], [-4.535, 9.818, 7.0], [-7.086, 7.363, 7.0], [-9.636, 4.909, 7.0], [-1.134, 8.836, 7.0]]}, "structure_after_dft": {"cell_A": [[0.0, 12.763, 0.0], [-11.053, -6.382, 0.0], [0.0, 0.0, 30.717]], "symbols": ["Pt", "Se", "Se", "Pt", "Se", "Se", "Pt", "Se", "Se", "Pt", "Se", "Se", "Pt", "Se", "Se", "Pt", "Se", "Se", "Pt", "Se", "Se", "Pt", "Se", "Se", "Pt", "Se", "Se", "Pt", "Se", "Se", "Pt", "Se", "Se", "Pt", "Se", "Se", "Te", "Te", "Te", "Te", "Te", "Te", "Te", "Te", "Te", "Te", "Te", "Te", "Te", "V", "V", "V", "V", "V", "V", "V", "V", "V", "V", "V", "V", "V", "Te", "Te", "Te", "Te", "Te", "Te", "Te", "Te", "Te", "Te", "Te", "Te", "Te", "Te", "Te", "Te", "Te", "Te", "Te", "Te", "Te", "Te", "Te", "Te", "Te", "Te", "V", "V", "V", "V", "V", "V", "V", "V", "V", "V", "V", "V", "V", "Te", "Te", "Te", "Te", "Te", "Te", "Te", "Te", "Te", "Te", "Te", "Te", "Te"], "positions_A": [[-10.612, -3.674, 22.34], [-10.617, -1.543, 23.667], [-8.782, -2.602, 20.998], [-6.926, -3.68, 22.3], [-6.929, -1.566, 23.648], [-5.073, -2.616, 20.983], [-8.773, -0.489, 22.335], [-8.767, 1.633, 23.672], [-6.929, 0.563, 21.008], [-10.602, 2.702, 22.339], [-10.591, 4.83, 23.667], [-8.761, 3.757, 21.004], [-5.083, -0.5, 22.331], [-5.09, 1.623, 23.668], [-3.232, 0.566, 21.03], [-6.926, 2.691, 22.336], [-6.918, 4.828, 23.646], [-5.09, 3.741, 21.006], [-8.76, 5.892, 22.322], [-8.756, 8.024, 23.644], [-6.93, 6.954, 20.975], [-1.389, -0.491, 22.347], [-1.396, 1.64, 23.674], [0.446, 0.585, 21.02], [-3.245, 2.697, 22.347], [-3.254, 4.837, 23.653], [-1.411, 3.768, 21.025], [-5.085, 5.889, 22.303], [-5.085, 8.018, 23.623], [-3.238, 6.952, 20.984], [-1.404, 5.898, 22.332], [-1.401, 8.026, 23.656], [0.442, 6.962, 21.007], [-3.236, 9.082, 22.31], [-3.238, 11.197, 23.655], [-1.375, 10.152, 21.008], [-0.011, -0.017, 17.398], [-0.827, 3.432, 17.393], [-3.406, 1.0, 17.38], [-5.955, -1.451, 17.443], [-8.496, -3.934, 17.441], [-1.678, 6.866, 17.447], [-4.237, 4.43, 17.423], [-6.808, 1.986, 17.442], [-9.336, -0.486, 17.451], [-2.56, 10.307, 17.429], [-5.096, 7.856, 17.466], [-7.662, 5.395, 17.452], [-10.21, 2.935, 17.452], [-1.403, 1.472, 15.673], [-2.256, 4.932, 15.693], [-4.857, 2.492, 15.688], [-7.369, 0.024, 15.702], [-9.867, -2.433, 15.696], [-3.119, 8.318, 15.716], [-5.686, 5.912, 15.718], [-8.242, 3.444, 15.703], [-10.752, 0.974, 15.701], [-3.985, -1.001, 15.694], [-6.499, -3.436, 15.721], [-9.047, 6.87, 15.702], [-0.569, 10.753, 15.692], [-1.987, -0.506, 13.989], [-2.838, 2.958, 13.99], [-5.388, 0.502, 13.989], [-7.907, -1.956, 13.99], [-10.463, -4.412, 13.988], [-3.692, 6.384, 13.991], [-6.254, 3.953, 13.987], [-8.784, 1.48, 13.984], [-0.264, 5.401, 13.987], [-4.532, 9.804, 13.992], [-7.077, 7.374, 13.991], [-9.641, 4.908, 13.987], [-1.138, 8.813, 13.987], [0.0, 0.0, 10.566], [-0.85, 3.436, 10.566], [-3.401, 0.982, 10.566], [-5.952, -1.473, 10.566], [-8.503, -3.927, 10.566], [-1.7, 6.872, 10.566], [-4.251, 4.418, 10.566], [-6.802, 1.964, 10.566], [-9.353, -0.491, 10.566], [-2.551, 10.309, 10.566], [-5.102, 7.854, 10.566], [-7.652, 5.4, 10.566], [-10.203, 2.945, 10.566], [-1.417, 1.473, 8.856], [-2.267, 4.909, 8.856], [-4.818, 2.454, 8.856], [-7.369, 0.0, 8.856], [-9.92, -2.454, 8.856], [-3.118, 8.345, 8.856], [-5.668, 5.891, 8.856], [-8.219, 3.436, 8.856], [-10.77, 0.982, 8.856], [-3.968, -0.982, 8.856], [-6.519, -3.436, 8.856], [-9.069, 6.872, 8.856], [-0.567, 10.8, 8.856], [-1.984, -0.491, 7.122], [-2.834, 2.945, 7.122], [-5.385, 0.491, 7.122], [-7.936, -1.964, 7.122], [-10.486, -4.418, 7.122], [-3.684, 6.382, 7.122], [-6.235, 3.927, 7.122], [-8.786, 1.473, 7.122], [-0.283, 5.4, 7.122], [-4.535, 9.818, 7.122], [-7.086, 7.363, 7.122], [-9.636, 4.909, 7.122], [-1.134, 8.836, 7.122]]}}], "run_times": ["starting structure from the learned potential PET-MAD, 2 runs (9 to 114 atoms): 16 to 51 s each on 16 vCPUs (AMD EPYC, Intel Xeon).", "r²SCAN+rVV10 relaxation in our DFT code (9 atoms): 20 s on 16 vCPUs (AMD EPYC).", "r²SCAN+rVV10 single point in our DFT code (9 atoms): 23 s on 16 vCPUs (AMD EPYC).", "r²SCAN+rVV10 single points on the whole and its two parts in our DFT code (9 atoms): 32 s on 16 vCPUs (AMD EPYC).", "r²SCAN+rVV10 relaxation in our DFT code (114 atoms): 1,426 s on 60 vCPUs (Intel Xeon).", "r²SCAN+rVV10 single point in our DFT code (114 atoms): 187 s on 60 vCPUs (AMD EPYC).", "r²SCAN+rVV10 single points on the whole and its two parts in our DFT code (114 atoms): 205 s on 60 vCPUs (AMD EPYC)."]}